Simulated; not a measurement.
{"material": "amorphous Ge₀.₈Si₀.₂O₂ on 4H-SiC", "family": "amorphous insulators on GaN and silicon carbide", "design": {"channel": "4H-SiC", "host": "Ge", "guest": "Si", "share": 0.2, "nitrogen": 0}, "what": "one cell of amorphous Ge₀.₈Si₀.₂O₂", "formula": "Ge32O80Si8", "method": "Quenched from the melt with the learned potential PET-MAD, which also gave the vibrations, and relaxed with its cell in r²SCAN (our DFT code). The gap with vibrations is from one snapshot, so its difference from the gap at rest is noisy. A gap is at Γ. It passes over one filled level for every 20 anions, and up to as many empty ones that are spread over fewer than ten atoms. The optical permittivity is from r²SCAN in VASP.", "check_against_measurements": {"summary": "Barriers for holes were compared with 18 photoemission values from three groups, mostly of simple oxides on GaN. A change of insulator within one group's values was 0.63 eV off, against 1.03 eV for predicting no change, but among the metal oxides alone it was hardly better than predicting no change. Barriers for electrons failed the same check (1.6 eV off, no better than no change), and oxynitrides, the interface's own dipole and the other properties are unchecked.", "properties": {"barrier for holes": {"bar": "missed, with an error in a change of 0.63 eV, where 0.5 was allowed and predicting no change gives 1.03", "least_change_taken_as_resolved": "0.65 eV"}}, "failed": {"barrier for electrons": "an error in a change of 1.63 eV, against a bar of 0.50 and 1.60 for predicting no change"}}, "known_limit": "Against 12 measured cases on GaN and SiC, ten of this method's conduction edges were within about 0.8 eV, as often high as low. MgO's was about 3 eV too low, and that of an oxide of Al and Ti 1.5 eV too high. So a change in the barrier for electrons between insulators was no better than predicting none.", "caveats": ["By our own rule, a cell is partly crystallised if its cations' strongest Bragg peak is over half a perfect crystal's. Glassy ones have 0.15 to 0.4 of it, and some lie between.", "The hybrid's gaps of these glasses can miss those of real films by about 2 eV either way. Silica's is 9.9 eV against a measured 8.9 (Afanas'ev and Stesmans, 2000), and MgO's barriers on GaN are 2.3 eV for holes and 0.1 for electrons, against a measured 1.2 and 2.8 (Supardan and colleagues, 2019)."], "quench_ps": 14.1, "partly_crystallised": false, "density_g_cm3": 3.436, "optical_permittivity_zz": 2.505, "gap_ev": {"r2scan": 3.932, "hse06": 5.146, "dielectric_dependent_pbe0": 7.519, "dielectric_dependent_pbe0_with_vibrations": 7.029}, "cations": {"Ge": {"anions_around": 4.094, "median_bond_angstrom": 1.747}, "Si": {"anions_around": 4.0, "median_bond_angstrom": 1.624}}, "largest_force_left_ev_angstrom": 0.035, "structure_from_learned_potential": {"lattice_angstrom": [[12.3, 0.0, 0.0], [0.0, 12.3, 0.0], [0.0, 0.0, 12.3]], "sites_fractional": [["O", 0.8998, 0.5295, 0.8574], ["Ge", 0.3922, 0.1048, 0.2421], ["Si", 0.1947, 0.9811, 0.3597], ["Ge", 0.0408, 0.1486, 0.5038], ["O", 0.1053, 0.0479, 0.4289], ["O", 0.2901, 0.4837, 0.2666], ["O", 0.6069, 0.588, 0.7838], ["O", 0.5205, 0.1719, 0.7135], ["O", 0.3036, 0.0531, 0.3387], ["Ge", 0.343, 0.7296, 0.0793], ["O", 0.6469, 0.2337, 0.123], ["Ge", 0.9141, 0.4511, 0.9754], ["O", 0.9359, 0.0117, 0.8726], ["O", 0.5415, 0.3861, 0.7901], ["Si", 0.9001, 0.6468, 0.796], ["Ge", 0.3363, 0.6172, 0.2783], ["O", 0.9493, 0.8692, 0.2684], ["Ge", 0.0955, 0.5994, 0.4062], ["O", 0.7771, 0.5035, 0.3937], ["Ge", 0.8925, 0.0126, 0.009], ["O", 0.6997, 0.9494, 0.3034], ["O", 0.4979, 0.3921, 0.0857], ["O", 0.8246, 0.3224, 0.2675], ["O", 0.0224, 0.6716, 0.7498], ["O", 0.2727, 0.8748, 0.0452], ["O", 0.8159, 0.7061, 0.2111], ["Si", 0.7936, 0.0198, 0.3603], ["O", 0.4646, 0.7715, 0.0207], ["Si", 0.5445, 0.8749, 0.0055], ["O", 0.7367, 0.976, 0.6349], ["O", 0.877, 0.0818, 0.274], ["O", 0.6332, 0.6753, 0.3391], ["Ge", 0.725, 0.4234, 0.2904], ["O", 0.6555, 0.6047, 0.5538], ["O", 0.6414, 0.85, 0.9196], ["O", 0.5233, 0.9914, 0.5721], ["O", 0.2352, 0.6867, 0.989], ["O", 0.3527, 0.9975, 0.7075], ["Ge", 0.153, 0.8036, 0.9899], ["Si", 0.5812, 0.9354, 0.2472], ["O", 0.0028, 0.0094, 0.0981], ["O", 0.9432, 0.8862, 0.6769], ["O", 0.8448, 0.7171, 0.4345], ["Ge", 0.5406, 0.3045, 0.1884], ["Ge", 0.6716, 0.6617, 0.6821], ["O", 0.1447, 0.9489, 0.2425], ["Ge", 0.727, 0.6336, 0.4332], ["Ge", 0.9097, 0.7394, 0.3098], ["Si", 0.2723, 0.7673, 0.488], ["O", 0.9428, 0.0993, 0.5947], ["O", 0.2319, 0.6576, 0.41], ["O", 0.4214, 0.2439, 0.2375], ["O", 0.8247, 0.892, 0.0422], ["Ge", 0.4409, 0.0851, 0.6351], ["O", 0.9756, 0.2416, 0.4168], ["O", 0.0618, 0.8065, 0.0969], ["Ge", 0.6236, 0.8948, 0.5983], ["Ge", 0.7644, 0.7913, 0.9625], ["O", 0.3216, 0.3731, 0.5855], ["O", 0.5976, 0.3623, 0.3058], ["O", 0.4018, 0.7748, 0.4945], ["O", 0.3302, 0.0852, 0.1156], ["Ge", 0.159, 0.3616, 0.0545], ["Ge", 0.7868, 0.6017, 0.1235], ["O", 0.2658, 0.4529, 0.0379], ["Ge", 0.5172, 0.7472, 0.3995], ["Ge", 0.7318, 0.2384, 0.0079], ["O", 0.1765, 0.5276, 0.6664], ["O", 0.8076, 0.3568, 0.9825], ["O", 0.6215, 0.8166, 0.4816], ["O", 0.7556, 0.1372, 0.4183], ["O", 0.4037, 0.6003, 0.1298], ["O", 0.1331, 0.3358, 0.192], ["O", 0.7185, 0.6693, 0.0196], ["O", 0.4194, 0.235, 0.914], ["Ge", 0.2959, 0.4601, 0.6939], ["Ge", 0.1123, 0.6505, 0.6434], ["O", 0.8215, 0.1316, 0.0288], ["O", 0.4515, 0.5355, 0.922], ["O", 0.5997, 0.9084, 0.1195], ["O", 0.4681, 0.975, 0.9604], ["O", 0.1172, 0.0108, 0.7201], ["Ge", 0.019, 0.9333, 0.7889], ["O", 0.5221, 0.053, 0.2556], ["Ge", 0.5344, 0.2509, 0.8294], ["Ge", 0.3367, 0.9992, 0.0069], ["O", 0.6535, 0.2102, 0.8926], ["Ge", 0.1949, 0.3884, 0.3098], ["O", 0.8578, 0.9461, 0.4504], ["Ge", 0.287, 0.2693, 0.8713], ["O", 0.0431, 0.3944, 0.98], ["O", 0.2766, 0.4006, 0.8214], ["O", 0.6221, 0.7941, 0.7006], ["O", 0.102, 0.8434, 0.8655], ["Ge", 0.8586, 0.209, 0.3428], ["O", 0.9101, 0.5435, 0.0829], ["O", 0.14, 0.2207, 0.5746], ["Ge", 0.2403, 0.0536, 0.7702], ["O", 0.8693, 0.7513, 0.8739], ["O", 0.255, 0.1942, 0.7552], ["O", 0.211, 0.7481, 0.6059], ["O", 0.8122, 0.6463, 0.6991], ["Si", 0.0372, 0.91, 0.1786], ["O", 0.4459, 0.6224, 0.3609], ["O", 0.4111, 0.5407, 0.7105], ["Ge", 0.2685, 0.2572, 0.5246], ["O", 0.2898, 0.738, 0.2142], ["O", 0.2425, 0.0379, 0.9109], ["Ge", 0.8704, 0.9759, 0.5895], ["O", 0.3673, 0.1556, 0.5355], ["O", 0.1029, 0.4595, 0.392], ["O", 0.2032, 0.2467, 0.9828], ["Si", 0.5026, 0.5115, 0.803], ["O", 0.2491, 0.2817, 0.3848], ["O", 0.499, 0.8463, 0.2963], ["Ge", 0.4028, 0.4854, 0.0442], ["O", 0.7056, 0.4965, 0.1696], ["O", 0.2213, 0.8731, 0.4298], ["O", 0.0273, 0.6587, 0.2988], ["O", 0.0323, 0.6322, 0.5273]]}, "structure_after_r2scan": {"lattice_angstrom": [[12.02, -0.033, 0.097], [-0.033, 12.502, 0.353], [0.097, 0.353, 12.323]], "sites_fractional": [["O", 0.8921, 0.5375, 0.8538], ["Ge", 0.3945, 0.0981, 0.2426], ["Si", 0.1918, 0.976, 0.3613], ["Ge", 0.0404, 0.1402, 0.5014], ["O", 0.1013, 0.0364, 0.4341], ["O", 0.2945, 0.4839, 0.2707], ["O", 0.6157, 0.5774, 0.784], ["O", 0.5312, 0.1803, 0.7072], ["O", 0.3032, 0.0494, 0.3437], ["Ge", 0.3484, 0.7331, 0.0787], ["O", 0.6434, 0.2352, 0.1209], ["Ge", 0.9084, 0.4523, 0.9699], ["O", 0.9301, 0.0141, 0.8689], ["O", 0.5452, 0.3799, 0.8107], ["Si", 0.8982, 0.6578, 0.7958], ["Ge", 0.3453, 0.6141, 0.2774], ["O", 0.9457, 0.8689, 0.2681], ["Ge", 0.0997, 0.5962, 0.4138], ["O", 0.7641, 0.4894, 0.3995], ["Ge", 0.8921, 0.0149, 0.0071], ["O", 0.7116, 0.9476, 0.2873], ["O", 0.4853, 0.3887, 0.0789], ["O", 0.8211, 0.3208, 0.2684], ["O", 0.0239, 0.682, 0.7502], ["O", 0.2757, 0.8777, 0.0426], ["O", 0.832, 0.6983, 0.204], ["Si", 0.7994, 0.0137, 0.3545], ["O", 0.4748, 0.7799, 0.0255], ["Si", 0.5477, 0.8869, 0.9973], ["O", 0.7274, 0.9652, 0.6358], ["O", 0.89, 0.083, 0.2743], ["O", 0.6475, 0.6844, 0.3391], ["Ge", 0.7186, 0.4178, 0.292], ["O", 0.6566, 0.6036, 0.5567], ["O", 0.6478, 0.8614, 0.9127], ["O", 0.5128, 0.9934, 0.5746], ["O", 0.2386, 0.6943, 0.991], ["O", 0.3498, 0.0202, 0.7196], ["Ge", 0.1544, 0.8083, 0.9924], ["Si", 0.5884, 0.9398, 0.2368], ["O", 0.0063, 0.0105, 0.0925], ["O", 0.9401, 0.886, 0.6802], ["O", 0.8548, 0.6979, 0.433], ["Ge", 0.5343, 0.3029, 0.1838], ["Ge", 0.6674, 0.6632, 0.6803], ["O", 0.1443, 0.9529, 0.243], ["Ge", 0.7305, 0.6215, 0.434], ["Ge", 0.9158, 0.7353, 0.3069], ["Si", 0.2756, 0.76, 0.4844], ["O", 0.9323, 0.0943, 0.5893], ["O", 0.2394, 0.6503, 0.4153], ["O", 0.4147, 0.2363, 0.2337], ["O", 0.8272, 0.8918, 0.043], ["Ge", 0.4456, 0.0951, 0.6373], ["O", 0.9784, 0.2361, 0.4118], ["O", 0.0638, 0.8104, 0.1027], ["Ge", 0.6112, 0.8921, 0.5932], ["Ge", 0.7672, 0.7972, 0.9629], ["O", 0.2963, 0.383, 0.5843], ["O", 0.5879, 0.3558, 0.3013], ["O", 0.4074, 0.7723, 0.4858], ["O", 0.3398, 0.0739, 0.1165], ["Ge", 0.1541, 0.3694, 0.0576], ["Ge", 0.7878, 0.6014, 0.1221], ["O", 0.254, 0.4698, 0.0396], ["Ge", 0.5251, 0.7497, 0.3925], ["Ge", 0.7311, 0.2362, 0.0058], ["O", 0.1782, 0.5303, 0.707], ["O", 0.7997, 0.3584, 0.975], ["O", 0.6211, 0.8278, 0.4736], ["O", 0.7524, 0.125, 0.4102], ["O", 0.4085, 0.6006, 0.1258], ["O", 0.1235, 0.3469, 0.1965], ["O", 0.7157, 0.6767, 0.0234], ["O", 0.4161, 0.207, 0.9094], ["Ge", 0.2978, 0.4554, 0.7007], ["Ge", 0.1169, 0.6448, 0.6516], ["O", 0.8264, 0.134, 0.0315], ["O", 0.4484, 0.5415, 0.9163], ["O", 0.5999, 0.9315, 0.1061], ["O", 0.4661, 0.9786, 0.9426], ["O", 0.1128, 0.0153, 0.7189], ["Ge", 0.0134, 0.9341, 0.7895], ["O", 0.5283, 0.0518, 0.2621], ["Ge", 0.5362, 0.2419, 0.8302], ["Ge", 0.3373, 0.004, 0.002], ["O", 0.6557, 0.1972, 0.8946], ["Ge", 0.1896, 0.3928, 0.3111], ["O", 0.8554, 0.9377, 0.4515], ["Ge", 0.2843, 0.2625, 0.8825], ["O", 0.0384, 0.3917, 0.9756], ["O", 0.2991, 0.3937, 0.8316], ["O", 0.5982, 0.7849, 0.693], ["O", 0.101, 0.8477, 0.8678], ["Ge", 0.8594, 0.2039, 0.3401], ["O", 0.9074, 0.5369, 0.0774], ["O", 0.1396, 0.2051, 0.5756], ["Ge", 0.2287, 0.0688, 0.7746], ["O", 0.8736, 0.7561, 0.8761], ["O", 0.2292, 0.2087, 0.7664], ["O", 0.2182, 0.7385, 0.6053], ["O", 0.8109, 0.6695, 0.6983], ["Si", 0.0385, 0.9124, 0.178], ["O", 0.4571, 0.623, 0.3576], ["O", 0.4224, 0.527, 0.7024], ["Ge", 0.2649, 0.2626, 0.5266], ["O", 0.295, 0.7345, 0.214], ["O", 0.2322, 0.0493, 0.9171], ["Ge", 0.8636, 0.9705, 0.588], ["O", 0.3761, 0.1743, 0.5387], ["O", 0.0978, 0.4601, 0.3945], ["O", 0.2097, 0.2539, 0.0043], ["Si", 0.5061, 0.504, 0.805], ["O", 0.2449, 0.2852, 0.3867], ["O", 0.5075, 0.8434, 0.281], ["Ge", 0.3969, 0.4919, 0.0409], ["O", 0.7002, 0.5003, 0.1743], ["O", 0.217, 0.863, 0.4261], ["O", 0.042, 0.666, 0.3039], ["O", 0.0385, 0.6141, 0.5392]]}, "run_times": ["r²SCAN and HSE06 on the channel's crystal in our DFT code (8 atoms): 8 s on 16 vCPUs (Intel Xeon).", "melt, quench and vibrations of the glass with PET-MAD, 6 runs (120 atoms): 2,340 to 3,196 s each on 4 vCPUs (AMD EPYC).", "r²SCAN relaxation of the glass in our DFT code, 6 runs (120 atoms): 107 to 389 s each on 16 vCPUs (AMD EPYC, Intel Xeon).", "levels of the glass in our DFT code, once with HSE06 and twice with dielectric-dependent PBE0, 6 runs (120 atoms): 426 to 855 s each on 16 vCPUs (AMD EPYC, Intel Xeon).", "melt and quench of the insulator on the channel with PET-MAD, 10 runs (285 atoms): 647 to 4,274 s each on 16 vCPUs (AMD EPYC, Intel Xeon).", "r²SCAN relaxation of the stack in our DFT code, 10 runs (381 atoms): 244 to 818 s each on 16 vCPUs (Intel Xeon)."]}